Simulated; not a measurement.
{"formula": "Cu3SbS4", "space_group": "I-42m", "property": "barrier to an atom's migration", "of": {"atom": "Cu", "mechanism": "vacancy", "path": "the easiest"}, "method": {"name": "r²SCAN in a supercell, on paths from nudged elastic bands in the learned potential PET-MAD", "program": "The DFT code, with UPET 0.3.1 and ASE 3.30 for the paths", "known_error": "For vacancies in eight pure metals in our tests, plain r²SCAN missed measured barriers by 0.12 eV on average."}, "notes": ["The barrier is the least energy, above the lowest form of one isolated vacancy, at which the hops that were found join into an endless path. The energy to make the vacancy, its binding to other defects, and zero-point motion are left out.", "The supercell has 64 atoms and repeats every 10.7 Å, with the crystal's lattice held. The vacancy is neutral, since the crystal comes out as a metal. If the real one has a gap, its vacancy may be charged, and have another barrier.", "The potential's own figures, the neighbours at the saddle and the size corrections come from structures that the learned potential PET-MAD relaxed and DFT didn't. The potential was trained on r²SCAN.", "Each energy has its own size correction, for the strain between the defect and its periodic copies, which the potential finds in a cell of 320 atoms.", "An element's sites are numbered in the order in which the structure lists them.", "The search follows a limited number of forms and hops, and can miss a lower path.", "Fixed settings of the search for hops, unless a run says otherwise: BFGS relaxes the defect's forms to 0.015 eV/Å or for 150 steps, whichever comes first. Each hop is first relaxed halfway along, in up to 5 of the roomiest ways past the atoms in between. Only hops that may bear on a barrier, and a few more, get a band, by one of those ways. Another way gets one only if its middle lies below that band's top, so a lower way can be missed. A band starts with 5 to 9 images between its ends, and has springs of 1 eV/Å² and the improved tangent. FIRE moves it to 0.3 eV/Å or for 25 steps, and then, with its top image climbing and looser limits for the others, to 0.04 eV/Å or for 80 steps. A band that passes a resting place is split there. A top image that hasn't settled is then moved on its own, by BFGS. A hop is given up if its ends relax to other places, if over 0.12 eV/Å is left on its top image, or if an atom jumps over 2.2 Å between images. In a larger cell BFGS relaxes each form and saddle to 0.01 eV/Å or for 110 steps, with a saddle kept from moving along its band. Any band still running 120 minutes into the search is stopped, and so is any relaxation at 180 minutes.", "Fixed settings of DFT's correction of a hop: it takes up to 10 quasi-Newton steps, which start from the potential's force constants and move no atom over 0.2 Å. They end once the next is predicted to change the energy by under 0.02 eV, or 0.06 after the last that is allowed, and that change is added. A saddle whose first forces reach 0.15 eV/Å (rms) is also tested by a step off it, if any step is left.", "The values leave out spin–orbit coupling.", "The remaining notes are on the crystal's structure and ground state.", "r²SCAN puts Cu's and Ag's filled d levels too high, so such a compound's gap is typically 0.6 to 1.1 eV too narrow, and can close."], "values": {"barrier_eV": 0.93, "path_crosses_the_crystal": "in the ab plane", "hops_calculated_in_DFT": [{"between": "Cu2 and Cu2", "length_Å": 3.8, "direction": "along ⟨110⟩", "saddle_above_the_lowest_form_eV": 0.93}, {"between": "Cu1 and Cu2", "length_Å": 3.8, "direction": "along ⟨201⟩", "saddle_above_the_lowest_form_eV": 0.97}], "energy_above_the_lowest_form_eV": {"Cu1": 0.0, "Cu2": 0.02}, "neighbours_of_the_moving_atom": {"at_the_limiting_saddle": "3 S at 2.19 to 2.33 Å and 1 Cu at 2.51 Å", "nearest_other_atom_there": "S at 3.15 Å", "nearest_S_there_had_they_not_moved": "2.01 to 2.34 Å", "nearest_S_when_it_is_on_its_lattice_site": "4 at 2.29 Å"}, "size_correction_in_the_barrier_eV": -0.02, "by_the_learned_potential_alone": {"barrier_eV": 1.01, "energies_along_the_limiting_hop_without_size_correction_eV": [0.05, 0.26, 0.57, 0.94, 1.03, 0.94, 0.57, 0.26, 0.06], "limiting_hop_bows_by_Å": 0.9}}, "structure": {"cell": {"a": 5.373, "c": 10.735}, "sites": [["Cu", "2a", 0, 0, 0], ["Cu", "4d", 0, 0.5, 0.25], ["Sb", "2b", 0, 0, 0.5], ["S", "8i", 0.2383, 0.2383, 0.1317]], "relaxed_in": "r²SCAN", "starting_structure": "a measured one from the Crystallography Open Database"}, "ground_state": {"method": "r²SCAN", "program": "dft", "energy_above_hull_meV_per_atom": 15, "magnetic_order": "none"}, "notes_on_the_results": {"notes": ["As the potential relaxes it, without DFT, the vacancy is lowest at Cu1. It is 0.05 eV higher at Cu2.", "For the lowest vacancy, the limiting saddle, the other form and the other saddle, DFT's energy is that of a structure which the potential relaxed and DFT didn't, since DFT's forces on it were already small.", "On the potential's vacancy and saddle, r²SCAN found forces of 0.03 eV/Å (rms), for which the change from relaxing, under 0.02 eV, was only estimated.", "Of 5 candidate hops, the potential has a finished band for each. With no correction for the cell's size, it has the limiting hop's top at 1.03 eV. The lowest hops that this calculation left to the potential are one from Cu1 to Cu1, of 5.37 Å along a, with its top at 1.28 eV; one from Cu2 to Cu2, of 5.37 Å along c, at 1.35 eV; one from Cu2 to Cu2, of 5.37 Å along a, at 1.45 eV.", "Joining hops into one network in all three directions takes 0.97 eV, by a calculation that rests partly on structures which only the potential relaxed.", "In the supercell the potential has 1.03 eV for the saddle that limits its own easiest path, and on the same structures, with no atom moved, a second potential, PET-OMat, has 0.88 eV."]}, "run_times": {"this_property": ["The learned potential PET-MAD, relaxations and nudged elastic bands for a vacancy's hops, then single points of the smaller cell in PET-OMat (63 atoms, at least 5 paths, minima and saddles relaxed again with 319 atoms): 2.2 min on 16 vCPUs (Intel Xeon).", "The learned potential PET-MAD, finite-difference Hessian to precondition DFT's steps, 4 runs (63 atoms): 37 to 68 s each on 4 vCPUs, summing to 4.0 min.", "r²SCAN single point, 4 runs (63 atoms, 75 k-points): 61 s to 3.9 min each on 16 vCPUs (AMD EPYC), summing to 9.2 min.", "Together these used 3.3 vCPU-hours."]}}